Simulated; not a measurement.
{"series": "Guests put into the same voids of amorphous Mo₂C, in which only the guest changes", "guest": "Mo", "host": "amorphous Mo₂C", "what": "One extra Mo atom, put in turn into each cell's roomiest void and the roomiest that lies 4.5 Å or more from that, and the lowest way that was found out of the place in which it comes to rest. That can be the site of a host atom, which it has pushed away. These are single hops, often uphill or with neighbours moving too, and not a path across the film.", "method": "Plane-wave PAW DFT in our DFT code, in neutral cells at the host's own lattice, with a Gaussian smearing of 0.1 eV and no vibrational terms. r²SCAN relaxed the atoms to about 0.025 eV/Å, and ran climbing-image elastic bands to 0.06, at the one k-point (¼, ¼, ¼) and without the program's default test that a top has only one unstable direction. Its energies are single points with a search for lower electronic states, on a shifted 2×2×2 mesh, with a smooth cutoff centred on 510 eV, and are extrapolated to no smearing. PBEsol and RPBE have the same structures, scaled to the host's volume in that functional, with no relaxation or search of their own, so a very low barrier can come out negative. They start from r²SCAN's state, or for a foreign guest from V to Ni afresh, with a moment on it.", "search": "The learned potential PET-MAD-S 1.6 let the guest fall, up to six times, to any lower state that it found within 2 Å or behind a barrier under 0.3 eV. It then pulled it in up to 16 directions until it rested in a well 2 Å or more away, and relaxed up to six of those paths. r²SCAN ran up to four of the lowest. From r²SCAN's start, another learned potential then made bands to up to 32 points around the guest, and r²SCAN ran up to three of the lowest. Where r²SCAN met a lower start, both searches proposed again from there, for up to six rounds in all. r²SCAN's lowest band from the last start that moves the guest 1.8 Å or more is given, with any that ends in a well preferred. In 2 of the voids a like guest's result pointed to a much lower path or site, so its path, or its whole structure with this guest in its place, was tried too, with more rounds from any lower start. ", "definitions": "The solution energy is the cell's with the guest, less the host's and that of an atom of the guest's element. Where the host relaxed to a lower state once the guest was taken out, that state is the reference (host_settled_by_eV). The barrier is the path's top over its start, and the top over the element is the sum of those two. Any settling of the glass along the path counts in its top and end. An element's reference is its crystal, relaxed in each functional: body-centred cubic Mo. A rate is (kT/h) exp(−barrier/kT), with that prefactor assumed, for a guest that is already at the start. It ignores the hop back, and so is no rate of diffusion. Neighbours lie within 0.45 Å of the sum of the two covalent radii. Charges and volumes are Bader's, and are null where the program warned of unstable basins at or beside the guest, and for Be, whose charges proved erratic. Moments are Hirshfeld's, and in a host that is otherwise no magnet a small one on the cell alone may be an artefact. atoms_near lists those within 3.6 Å of the guest, by their x, y and z from it in Å. band is at the one k-point, and gives each image's distance of the guest from its start in Å, and its energy in eV. Of the other bands, an unfinished one was usually stopped as too high, so its top is no saddle, and one to no well ends under 0.05 eV below its top. band's_warnings are the program's own codes. estimated_change_at_a_relaxed_volume_eV comes from the pressures and the bulk modulus, and isn't included in any value.", "lab_check": "This missed its check. It rests on three loose measurements of Cu's activation energy, with a mark of 25% on average. The last probably includes the energy of solution, and our mean top over the element is 58% under it. We found no value that we could use for amorphous Ta–N, Ta–Si–N, Ti–Si–N, W–N or a carbide. In 32 scored cases in metallic glasses the same barrier was on average 53% off, and too low in all. So these single hops' barriers and rates shouldn't be taken for those of long-range diffusion. No solution energy was checked.", "known_errors": "Sites differ, so in nitrides and carbides a case's mean solution energy has a standard error of about 0.24 eV (34% of its typical size), and its mean barrier one of 0.23 eV (18%). In other hosts those are 0.16 eV (26%) and 0.18 eV (16%). A missed path leaves a barrier too high, and a missed site leaves a solution energy too high and usually its barrier too low. A settling of the glass that no run exposed counts as binding, and leaves a solution energy too low. The later rounds of the search lowered the first round's top by over 0.1 eV in 161 of 791 voids. In 5% of hops the motion across the top is chiefly the host's, so the barrier of the guest's own step may differ. In 15 cases, a search twice as hard from another seed moved 90 solution energies by a mean of 0.24 eV (31% of their mean size): 22 down and 14 up by over 0.1 eV, and at worst by 2.0. It moved 88 barriers by a mean of 0.29 eV (22% of their mean size): 22 down and 24 up by over 0.1 eV, and at worst by 2.5. It moved those 15 cases' mean barriers by a mean of 0.16 eV (12% of their mean size). Going from the one k-point to the mesh moved 1309 barriers of voids and vacancies by a mean of 0.05 eV (5% of their mean size), and a 3×3×3 mesh then moved 16 voids' barriers by a mean of 0.02 eV (1% of their mean size). VASP's r²SCAN, on the same structures, differed from 23 barriers by a mean of 0.005 eV (0.5% of their mean size). The test of a top's order left 13 voids' barriers unchanged, 12 of them in metallic glasses. Three more, in trial cells of nitrides, gave no comparison, as the repeat found a lower start. No larger cell was tried.", "the_host": {"cells": "3 periodic cells with no surface, chosen from four or five for a low energy and no strong Bragg peak, though so small a cell can be partly ordered or demixed. Learned potentials quenched them from the melt (NEP89, under 1 GPa, at about 40 and 200 K/ps). The learned PET-MAD-S 1.6 annealed each briefly and kept whichever of 470 or more local disturbances, swaps of unlike atoms among them, lowered it, and r²SCAN relaxed it to about zero stress. Such a glass can still settle further, and a deposited film can be more porous, less pure or crystalline.", "atoms_in_a_cell": {"C": 36, "Mo": 72}, "in_r²SCAN_without_spin": {"density_g_cm3": 9.02, "one_cell's_rough_bulk_modulus_GPa": 280, "states_at_the_Fermi_level_per_eV_and_atom": 0.53, "mean_Bader_charges_e": {"C": -1.48, "Mo": 0.74}}}, "over_the_voids": {"solution_energy_eV": {"count": 6, "mean": {"r²SCAN": 0.91, "PBEsol": 0.73, "RPBE": 0.83}, "r²SCAN's_range": [0.42, 1.94], "r²SCAN's_standard_error": 0.23, "methods'_agreement_beyond_0.05_eV": {"on_each_member's_sign": {"agree": 6, "disagree": 0}, "on_each_pair's_order": {"agree": 11, "disagree": 2, "too_close_to_tell": 2}}}, "barrier_eV": {"count": 6, "mean": {"PBEsol": 2.37, "RPBE": 2.29}, "r²SCAN's_standard_error": 0.15, "methods'_agreement_beyond_0.05_eV": {"on_each_member's_sign": {"agree": 6, "disagree": 0}, "on_each_pair's_order": {"agree": 13, "disagree": 1, "too_close_to_tell": 1}}}, "top_over_the_element_eV": {"count": 6, "mean": {"PBEsol": 3.1, "RPBE": 3.12}, "r²SCAN's_range": [4.44], "r²SCAN's_standard_error": 0.26, "methods'_agreement_beyond_0.05_eV": {"on_each_member's_sign": {"agree": 6, "disagree": 0}, "on_each_pair's_order": {"agree": 13, "disagree": 0, "too_close_to_tell": 2}}}}, "voids": [{"cell": 1, "solution_energy_eV": {"r²SCAN": 0.42, "PBEsol": 0.39, "RPBE": 0.47}, "end_over_start_eV": {"RPBE": 2.8}, "log10_of_the_hop's_rate_per_s": {"100 °C": {"r²SCAN": -28.0, "PBEsol": -27.8, "RPBE": -26.8, "spread": 1.2}, "400 °C": {"r²SCAN": -9.5, "PBEsol": -9.4, "RPBE": -8.9, "spread": 0.6}}, "in_r²SCAN": {"start's_distance_from_the_void_Å": 1.1, "at_the_start": {"neighbours": {"C": {"count": 2, "shortest_Å": 2.09, "mean_Å": 2.13}, "Mo": {"count": 10, "shortest_Å": 2.61, "mean_Å": 2.93}}, "charge_e": 0.43, "volume_Å³": 15.5, "moment_μB": 0.0}, "host_atoms_displaced_over_1_Å_at_the_start": {"C": 1, "Mo": 2}, "rise_in_the_cell's_pressure_on_insertion_GPa": 2.92, "estimated_change_at_a_relaxed_volume_eV": {"solution_energy": -0.13, "barrier": -0.01}, "at_the_top": {"neighbours": {"C": {"count": 3, "shortest_Å": 2.1, "mean_Å": 2.27}, "Mo": {"count": 7, "shortest_Å": 2.47, "mean_Å": 2.7}}, "charge_e": 0.5, "volume_Å³": 13.7, "moment_μB": 0.0, "atoms_near": "C -1.39 0.67 1.42; C 2.24 0.72 -0.12; C -0.90 0.28 -2.17; Mo 0.92 1.77 1.47; Mo 2.06 -1.44 -0.14; Mo -0.64 -1.77 -1.69; Mo 1.29 0.93 -1.99; Mo -2.44 0.53 -0.67; Mo 0.18 -0.68 2.65; C -1.43 -2.58 0.05; Mo -2.71 -0.91 1.97; C 2.09 0.61 2.81; Mo 0.00 3.39 -1.08; Mo -2.00 2.77 1.01; Mo 0.41 -3.50 0.59; C -2.33 2.52 -1.07"}, "moving_most_across_the_top": "the guest", "at_the_end": {"neighbours": {"C": {"count": 3, "shortest_Å": 2.08, "mean_Å": 2.25}, "Mo": {"count": 8, "shortest_Å": 2.44, "mean_Å": 2.73}}, "charge_e": 0.48, "volume_Å³": 13.7, "moment_μB": 0.0}, "jump_Å": 1.89, "neighbours_left_behind": 6, "other_atoms_that_moved_over_1_Å": ["C 1.5"], "band": [[0.0, 0.0], [0.2, 0.22], [0.3, 0.65], [0.4, 1.27], [0.5, 1.62], [0.8, 2.26], [1.2, 2.91], [1.6, 3.13], [1.9, 3.08]], "other_bands'_tops_eV": ["3.13", "3.64 (unfinished)", "3.88 (unfinished)", "4.43 (unfinished)", "4.71 (unfinished)"], "moved_with_spin": false, "rise_in_the_cell's_pressure_from_start_to_top_GPa": 0.14}}, {"cell": 1, "solution_energy_eV": {"r²SCAN": 0.73, "PBEsol": 0.72, "RPBE": 0.83}, "barrier_eV": {"r²SCAN": 2.61, "PBEsol": 2.71, "RPBE": 2.42}, "top_over_the_element_eV": {"r²SCAN": 3.33, "PBEsol": 3.43, "RPBE": 3.25}, "end_over_start_eV": {"r²SCAN": 0.86, "PBEsol": 0.81, "RPBE": 0.72}, "log10_of_the_hop's_rate_per_s": {"100 °C": {"r²SCAN": -22.3, "PBEsol": -23.7, "RPBE": -19.8, "spread": 3.9}, "400 °C": {"r²SCAN": -6.4, "PBEsol": -7.2, "RPBE": -5.0, "spread": 2.2}}, "in_r²SCAN": {"start's_distance_from_the_void_Å": 0.7, "at_the_start": {"neighbours": {"C": {"count": 3, "shortest_Å": 2.17, "mean_Å": 2.33}, "Mo": {"count": 11, "shortest_Å": 2.49, "mean_Å": 2.85}}, "charge_e": 0.41, "volume_Å³": 13.8, "moment_μB": 0.0}, "host_atoms_displaced_over_1_Å_at_the_start": {}, "rise_in_the_cell's_pressure_on_insertion_GPa": 2.81, "estimated_change_at_a_relaxed_volume_eV": {"solution_energy": -0.12, "barrier": -0.15}, "at_the_top": {"neighbours": {"C": {"count": 3, "shortest_Å": 2.13, "mean_Å": 2.17}, "Mo": {"count": 11, "shortest_Å": 2.54, "mean_Å": 3.0}}, "charge_e": 0.77, "volume_Å³": 13.9, "moment_μB": 0.0}, "moving_most_across_the_top": "C, 2.1 Å from the guest", "at_the_end": {"neighbours": {"C": {"count": 3, "shortest_Å": 2.05, "mean_Å": 2.14}, "Mo": {"count": 12, "shortest_Å": 2.7, "mean_Å": 3.08}}, "charge_e": 0.88, "volume_Å³": 14.1, "moment_μB": 0.0}, "jump_Å": 2.61, "neighbours_left_behind": 7, "other_atoms_that_moved_over_1_Å": ["Mo 3.0", "Mo 2.6", "Mo 2.1"], "band": [[0.0, 0.0], [0.2, 0.03], [0.6, 0.27], [1.1, 1.32], [1.4, 1.61], [2.0, 2.41], [2.4, 2.6], [2.5, 2.37], [2.6, 1.71], [2.6, 0.92], [2.6, 0.76]], "band's_warnings": ["neb_end_point"], "other_bands'_tops_eV": ["2.75 (unfinished)", "4.06 (unfinished)", "4.48 (unfinished)"], "moved_with_spin": false, "rise_in_the_cell's_pressure_from_start_to_top_GPa": 1.44}}, {"cell": 2, "took_the_site_of_a_host_atom": "Mo", "solution_energy_eV": {"r²SCAN": 0.79, "PBEsol": 0.44, "RPBE": 0.63}, "barrier_eV": {"PBEsol": 1.84, "RPBE": 2.02}, "top_over_the_element_eV": {"PBEsol": 2.28, "RPBE": 2.65}, "end_over_start_eV": {"PBEsol": -0.37, "RPBE": -0.13}, "log10_of_the_hop's_rate_per_s": {"100 °C": {"r²SCAN": -15.1, "PBEsol": -12.0, "RPBE": -14.4, "spread": 3.1}, "400 °C": {"r²SCAN": -2.4, "PBEsol": -0.6, "RPBE": -2.0, "spread": 1.8}}, "in_r²SCAN": {"start's_distance_from_the_void_Å": 2.2, "at_the_start": {"neighbours": {"C": {"count": 2, "shortest_Å": 2.13, "mean_Å": 2.2}, "Mo": {"count": 10, "shortest_Å": 2.4, "mean_Å": 2.85}}, "charge_e": 0.46, "volume_Å³": 14.6, "moment_μB": 0.0, "atoms_near": "C 1.85 -1.06 -0.07; C -0.10 -0.31 -2.25; Mo 0.07 2.29 -0.72; Mo 0.30 -2.43 1.02; Mo -0.45 -0.12 2.76; Mo -2.33 -1.22 1.00; Mo -1.55 -1.82 -1.63; Mo 1.19 -1.88 -1.89; Mo 2.82 0.85 -0.31; Mo -2.73 1.01 -0.78; Mo 1.08 2.26 1.74; Mo 2.24 -0.71 1.96; C -0.11 -3.24 -0.86; C 1.97 2.33 -1.56; C -0.78 3.10 1.33; C -2.40 0.29 2.51; Mo 1.08 1.21 -3.14; C -3.35 -0.98 -0.74; Mo -1.71 0.78 -3.07"}, "host_atoms_displaced_over_1_Å_at_the_start": {"C": 7, "Mo": 2}, "rise_in_the_cell's_pressure_on_insertion_GPa": 2.89, "estimated_change_at_a_relaxed_volume_eV": {"solution_energy": -0.12, "barrier": 0.05}, "at_the_top": {"neighbours": {"C": {"count": 2, "shortest_Å": 2.34, "mean_Å": 2.38}, "Mo": {"count": 9, "shortest_Å": 2.45, "mean_Å": 2.78}}, "charge_e": 0.29, "volume_Å³": 15.1, "moment_μB": 0.0}, "moving_most_across_the_top": "the guest", "at_the_end": {"neighbours": {"C": {"count": 1, "shortest_Å": 2.26, "mean_Å": 2.26}, "Mo": {"count": 13, "shortest_Å": 2.63, "mean_Å": 2.95}}, "charge_e": 0.29, "volume_Å³": 15.4, "moment_μB": 0.0}, "jump_Å": 3.19, "neighbours_left_behind": 7, "other_atoms_that_moved_over_1_Å": ["Mo 2.2", "C 2.2", "Mo 1.8"], "band": [[0.0, 0.0], [0.3, 0.55], [1.2, 0.86], [1.6, 0.65], [1.7, 1.36], [1.8, 1.44], [1.9, 1.64], [2.1, 1.72], [2.4, 2.11], [3.0, 0.93], [3.2, -0.11]], "other_bands'_tops_eV": ["2.17", "2.20", "2.52", "2.88 (unfinished)"], "moved_with_spin": false, "rise_in_the_cell's_pressure_from_start_to_top_GPa": -0.63}}, {"cell": 2, "took_the_site_of_a_host_atom": "Mo", "doubts": ["Some of these results are doubtful; see the notes after them."], "solution_energy_eV": {"r²SCAN": 1.94, "PBEsol": 1.67, "RPBE": 1.69}, "barrier_eV": {"r²SCAN": 2.5, "PBEsol": 2.54, "RPBE": 2.23}, "top_over_the_element_eV": {"r²SCAN": 4.44, "PBEsol": 4.21, "RPBE": 3.92}, "end_over_start_eV": {"r²SCAN": 0.6, "PBEsol": 0.33, "RPBE": 0.39}, "log10_of_the_hop's_rate_per_s": {"100 °C": {"r²SCAN": -20.8, "PBEsol": -21.4, "RPBE": -17.2, "spread": 4.2}, "400 °C": {"r²SCAN": -5.5, "PBEsol": -5.9, "RPBE": -3.6, "spread": 2.3}}, "in_r²SCAN": {"start's_distance_from_the_void_Å": 2.6, "at_the_start": {"neighbours": {"C": {"count": 4, "shortest_Å": 2.05, "mean_Å": 2.2}, "Mo": {"count": 9, "shortest_Å": 2.57, "mean_Å": 2.89}}, "charge_e": 0.88, "volume_Å³": 13.2, "moment_μB": 0.0, "atoms_near": "C 1.05 -1.64 -0.66; C -1.50 0.17 -1.62; C -0.89 0.21 2.03; C 1.87 0.78 1.13; Mo -2.43 0.64 0.55; Mo 2.62 -0.30 -0.75; Mo 1.02 -0.78 2.47; Mo -0.86 2.16 -1.54; Mo 1.58 2.28 -0.56; Mo 0.10 2.05 1.98; Mo 0.01 -1.09 -2.64; Mo -0.33 -3.07 -0.60; C -0.19 3.20 0.23; Mo -1.77 -1.54 2.56; Mo -2.73 -1.50 -1.73"}, "host_atoms_displaced_over_1_Å_at_the_start": {"C": 1, "Mo": 2}, "rise_in_the_cell's_pressure_on_insertion_GPa": 3.9, "estimated_change_at_a_relaxed_volume_eV": {"solution_energy": -0.22, "barrier": -0.28}, "at_the_top": {"neighbours": {"C": {"count": 3, "shortest_Å": 2.05, "mean_Å": 2.1}, "Mo": {"count": 10, "shortest_Å": 2.56, "mean_Å": 2.97}}, "charge_e": 0.86, "volume_Å³": 14.2, "moment_μB": 0.0, "atoms_near": "C 1.27 1.55 -0.41; C -1.77 0.84 0.70; C 0.22 -0.96 -1.94; Mo 0.19 -1.23 2.24; Mo -0.74 2.65 0.43; Mo 1.79 0.32 -2.14; Mo -2.58 0.62 -1.15; Mo -2.46 -1.07 1.18; C -1.04 -2.52 1.29; Mo 1.56 -2.42 -0.91; Mo 1.55 1.66 2.02; Mo -1.17 1.07 2.76; Mo 3.19 0.53 0.13; Mo -1.19 -2.34 -1.96"}, "moving_most_across_the_top": "Mo, 4.7 Å from the guest", "at_the_end": {"neighbours": {"C": {"count": 3, "shortest_Å": 2.1, "mean_Å": 2.15}, "Mo": {"count": 11, "shortest_Å": 2.82, "mean_Å": 3.05}}, "charge_e": 0.9, "volume_Å³": 14.3, "moment_μB": 0.0}, "jump_Å": 2.29, "neighbours_left_behind": 4, "other_atoms_that_moved_over_1_Å": ["Mo 2.7", "Mo 2.2", "Mo 1.0"], "band": [[0.0, 0.0], [0.3, 0.35], [0.6, 1.12], [1.0, 1.73], [1.4, 1.98], [1.6, 2.34], [1.8, 2.52], [1.9, 2.04], [2.0, 1.51], [2.2, 0.62], [2.3, 0.43]], "other_bands'_tops_eV": ["2.99 (unfinished)", "3.08 (unfinished)", "4.00 (unfinished)"], "moved_with_spin": false, "rise_in_the_cell's_pressure_from_start_to_top_GPa": 1.92}, "notes_on_the_results": {"doubts": ["The motion across the top is chiefly that of other atoms, so the barrier of the hopping atom's own step may differ."]}}, {"cell": 3, "solution_energy_eV": {"PBEsol": 0.24, "RPBE": 0.52}, "barrier_eV": {"PBEsol": 2.06, "RPBE": 1.96}, "top_over_the_element_eV": {"PBEsol": 2.3, "RPBE": 2.48}, "end_over_start_eV": {"PBEsol": 1.87, "RPBE": 1.8}, "log10_of_the_hop's_rate_per_s": {"100 °C": {"r²SCAN": -14.7, "PBEsol": -15.0, "RPBE": -13.6, "spread": 1.4}, "400 °C": {"r²SCAN": -2.2, "PBEsol": -2.3, "RPBE": -1.5, "spread": 0.8}}, "in_r²SCAN": {"start's_distance_from_the_void_Å": 0.4, "at_the_start": {"neighbours": {"C": {"count": 5, "shortest_Å": 2.07, "mean_Å": 2.25}, "Mo": {"count": 9, "shortest_Å": 2.55, "mean_Å": 2.85}}, "charge_e": 0.98, "volume_Å³": 12.0, "moment_μB": 0.0, "atoms_near": "C 0.84 1.54 1.10; C -1.24 -0.25 1.66; C 1.75 -0.99 -0.95; C -1.31 -1.76 -0.79; C -0.32 1.68 -1.86; Mo -0.68 -0.29 -2.44; Mo 1.53 2.10 -0.81; Mo 2.10 -1.34 1.19; Mo -2.74 -0.61 0.13; Mo -1.40 1.88 1.58; Mo -0.83 -2.28 1.58; Mo 0.52 -2.70 -0.97; Mo 0.47 0.30 2.89; Mo -2.39 1.74 -1.18"}, "host_atoms_displaced_over_1_Å_at_the_start": {}, "rise_in_the_cell's_pressure_on_insertion_GPa": 2.25, "estimated_change_at_a_relaxed_volume_eV": {"solution_energy": -0.07, "barrier": -0.01}, "at_the_top": {"neighbours": {"C": {"count": 3, "shortest_Å": 2.32, "mean_Å": 2.52}, "Mo": {"count": 9, "shortest_Å": 2.47, "mean_Å": 2.86}}, "charge_e": 0.52, "volume_Å³": 14.9, "moment_μB": 0.0, "atoms_near": "C 0.21 -1.62 -1.65; Mo 0.26 0.58 -2.39; C -0.97 0.94 2.17; Mo -0.68 -1.09 2.27; Mo 0.91 -2.46 0.26; C -2.19 -1.32 0.79; Mo 2.38 1.30 -0.30; C 1.67 1.64 1.59; Mo -0.29 2.65 0.95; Mo -2.63 0.72 0.83; Mo 2.06 -0.42 1.93; C -1.81 0.59 -2.49; Mo 2.32 -1.02 -2.21; Mo 0.75 3.08 -1.33"}, "moving_most_across_the_top": "the guest", "at_the_end": {"neighbours": {"C": {"count": 3, "shortest_Å": 2.29, "mean_Å": 2.43}, "Mo": {"count": 9, "shortest_Å": 2.47, "mean_Å": 2.83}}, "charge_e": 0.47, "volume_Å³": 14.9, "moment_μB": 0.0}, "jump_Å": 2.31, "neighbours_left_behind": 8, "other_atoms_that_moved_over_1_Å": ["C 2.0"], "band": [[0.0, 0.0], [0.3, 0.1], [0.3, 1.78], [0.3, 0.74], [0.3, 0.51], [0.3, 0.5], [0.4, 0.51], [0.7, 1.05], [1.3, 1.71], [1.9, 1.96], [2.3, 1.79]], "other_bands'_tops_eV": ["3.05", "3.13", "3.18 (unfinished)", "3.21 (unfinished)", "3.35 (unfinished)"], "proposed_paths_that_gave_no_band": 2, "moved_with_spin": false, "rise_in_the_cell's_pressure_from_start_to_top_GPa": 0.2}}, {"cell": 3, "solution_energy_eV": {"r²SCAN": 1.07, "PBEsol": 0.9, "RPBE": 0.86}, "barrier_eV": {"r²SCAN": 2.2, "RPBE": 2.17}, "top_over_the_element_eV": {"r²SCAN": 3.27, "PBEsol": 2.97}, "end_over_start_eV": {"r²SCAN": 1.15, "PBEsol": 1.39, "RPBE": 1.3}, "log10_of_the_hop's_rate_per_s": {"100 °C": {"r²SCAN": -16.8, "PBEsol": -15.0, "RPBE": -16.4, "spread": 1.8}, "400 °C": {"r²SCAN": -3.3, "PBEsol": -2.3, "RPBE": -3.1, "spread": 1.0}}, "in_r²SCAN": {"start's_distance_from_the_void_Å": 1.1, "at_the_start": {"neighbours": {"C": {"count": 3, "shortest_Å": 2.04, "mean_Å": 2.16}, "Mo": {"count": 10, "shortest_Å": 2.53, "mean_Å": 2.91}}, "charge_e": 0.63, "volume_Å³": 14.1, "moment_μB": 0.0, "atoms_near": "C 1.42 -1.46 -0.13; C 1.64 1.24 -0.29; C -1.23 -1.24 1.58; Mo -0.08 0.85 2.38; Mo -2.00 -1.67 -0.45; Mo -1.99 1.64 -0.63; Mo 2.12 -0.39 -1.80; Mo 0.60 -2.50 1.53; Mo 0.80 1.85 -2.22; Mo 2.81 -0.10 1.04; Mo 0.31 -2.58 -1.63; Mo 0.70 3.12 0.16; Mo -0.46 -0.16 -3.18; C 2.01 1.07 2.68"}, "host_atoms_displaced_over_1_Å_at_the_start": {"Mo": 2}, "rise_in_the_cell's_pressure_on_insertion_GPa": 4.04, "estimated_change_at_a_relaxed_volume_eV": {"solution_energy": -0.23, "barrier": 0.07}, "at_the_top": {"neighbours": {"C": {"count": 3, "shortest_Å": 2.06, "mean_Å": 2.14}, "Mo": {"count": 11, "shortest_Å": 2.5, "mean_Å": 3.0}}, "charge_e": 0.71, "volume_Å³": 13.8, "moment_μB": 0.0}, "moving_most_across_the_top": "Mo, 2.5 Å from the guest", "at_the_end": {"neighbours": {"C": {"count": 3, "shortest_Å": 2.1, "mean_Å": 2.24}, "Mo": {"count": 10, "shortest_Å": 2.46, "mean_Å": 2.96}}, "charge_e": 0.6, "volume_Å³": 14.1, "moment_μB": 0.0}, "jump_Å": 2.21, "neighbours_left_behind": 6, "other_atoms_that_moved_over_1_Å": ["C 1.4", "C 1.3", "C 1.1", "Mo 1.0"], "band": [[0.0, 0.0], [0.1, 0.58], [0.6, 1.31], [1.1, 1.51], [1.5, 2.19], [1.6, 1.59], [1.6, 1.83], [1.6, 1.62], [2.0, 2.05], [2.1, 1.04], [2.2, 1.25]], "band's_warnings": ["neb_end_point"], "other_bands'_tops_eV": ["2.32 (unfinished)", "2.69 (unfinished)", "2.80 (unfinished)", "2.95 (unfinished)", "3.30 (unfinished)"], "moved_with_spin": false, "rise_in_the_cell's_pressure_from_start_to_top_GPa": -0.63}}], "run_times": ["a search for paths on the learned potential PET-MAD-S 1.6 (109 atoms): 4,906 s on 16 vCPUs (AMD EPYC).", "r²SCAN relaxations and elastic bands in our DFT code, for a guest in a void, 16 runs (109 atoms): 17 to 160 s each on one H200.", "searches for saddles and their ends with a learned potential, and not DFT, 9 runs (109 atoms): 44 to 204 s each on one shared H100.", "r²SCAN relaxations and elastic bands in our DFT code, for a guest in a void, 4 runs (109 atoms): 25 to 55 s each on one H100.", "a search for paths on the learned potential PET-MAD-S 1.6, 3 runs (109 atoms): 2,600 to 3,214 s each on 4 vCPUs (AMD EPYC, AMD EPYC 9755).", "searches for lower electronic states, and single points in r²SCAN, PBEsol and RPBE, in our DFT code, 4 runs (108 to 109 atoms): 29 to 88 s each on one H100.", "searches for lower electronic states, and single points in r²SCAN, PBEsol and RPBE, in our DFT code, 5 runs (108 to 109 atoms): 27 to 95 s each on one H200.", "r²SCAN relaxation of an element's crystal in our DFT code (1 atoms): 9 s on 8 vCPUs (AMD EPYC).", "PBEsol relaxation of an element's crystal in our DFT code (1 atoms): 7 s on 8 vCPUs (AMD EPYC).", "RPBE relaxation of an element's crystal in our DFT code (1 atoms): 6 s on 8 vCPUs (AMD EPYC)."]}